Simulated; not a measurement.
{"formula": "GaAlAs2", "space_group": "R3m", "property": "second-order optical susceptibility", "method": {"name": "r²SCAN perturbation theory to third order, for the electrons at low frequency with the ions held", "program": "The DFT code, with our own scripts for the figures over directions", "known_error": "In our tests on CdTe, ZnGeP₂, GaAs and ZnO, whose gaps in r²SCAN are under 1.5 eV, the largest entries were 1.2, 1.2, 1.35 and 3.2 times those measured with infrared light (ZnO's by Zu et al., arXiv:2304.14532), and a smaller entry was far rougher."}, "notes": ["The response has local fields but no excitons, and keeps r²SCAN's own gap, which is about 1.3 eV on its k-mesh, though a mesh can miss the band edges.", "d is half of χ⁽²⁾, in Voigt's notation with x along a and z along c. Symmetry, and Kleinman's at low frequency, gives the entries that aren't listed, and all change sign in the inverted crystal.", "A powder's d is Kurtz and Perry's root mean square over orientations, which ignores phase matching. The largest d is a size, without its sign.", "The remaining notes are on the crystal's structure and ground state.", "The gap in r²SCAN is typically 20 to 30% too narrow, by our tests."], "values": {"powder_d_pm_per_V": 50.3, "largest_d_with_pump_and_harmonic_polarised_alike_pm_per_V": 72.8, "light_polarised_for_that_d": "at θ = 70° from z and φ = −30° from x", "d_pm_per_V": {"d33": 53.9, "d22": -52.2, "d31": -35.0}, "refractive_indices_for_light_polarised": {"across c": 3.137, "along c": 3.114}, "miller_ratio_pm_per_V": 0.074}, "structure": {"cell": {"a": 4.012, "c": 19.652}, "sites": [["Ga", "3a", 0, 0, 0], ["Al", "3a", 0, 0, 0.4995], ["As", "3a", 0, 0, 0.125], ["As", "3a", 0, 0, 0.6247]], "relaxed_in": "r²SCAN", "starting_structure": "a calculated one from the Materials Project"}, "ground_state": {"method": "r²SCAN", "program": "dft", "energy_above_hull_meV_per_atom": 3, "magnetic_order": "none"}, "notes_on_the_results": {"notes": ["Miller's ratio is the powder's d over the cube of the mean linear susceptibility. The run bounds its own numerical error at 0.05 pm/V in an entry of d."]}, "run_times": {"this_property": ["r²SCAN DFPT Raman tensors and χ⁽²⁾ with their ground state (4 atoms, 6×6×6 k-mesh, 13×13×13 k-mesh for the density and further k-points of its own for the field's response): 13 s on one H100 GPU."]}}